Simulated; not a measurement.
{"formula": "BaTiOF4", "space_group": "Pbcm", "property": "Bader charges", "method": {"name": "r²SCAN, with Bader's analysis of the density", "program": "our DFT code", "known_error": "In our tests on over 100 crystals, our DFT code's and VASP's mean charges of an element differed by 0.01 e in the median, and by about 0.3 e at most, in perchlorates, where our DFT code's match a calculation with all the electrons."}, "notes": ["Sites are numbered by element in the order of the structure's list, and are given only where an element's atoms differ by 0.05 e or more.", "A Bader charge is not an oxidation state: in a salt it's usually smaller, and in an alloy it also counts how the atoms share the space.", "Our own script averages the atoms' charges, and gives any maximum of the density on a bond between two like atoms of a non-metal or metalloid to those atoms.", "The remaining notes are on the crystal's structure and ground state.", "In a wide-gap oxide of Ti, V, Nb, Ta, Mo or W, the gap in r²SCAN is typically 0 to 15% below the measured edge of absorption, by our tests."], "structure": {"cell": {"a": 5.152, "b": 13.741, "c": 5.532}, "sites": [["Ba", "4d", 0.2415, 0.0932, 0.25], ["Ti", "4d", 0.186, 0.8232, 0.25], ["O", "4c", 0.9533, 0.25, 0], ["F", "4d", 0.1023, 0.4134, 0.25], ["F", "4d", 0.4905, 0.2647, 0.25], ["F", "8e", 0.3188, 0.5816, 0.5126]], "relaxed_in": "r²SCAN", "starting_structure": "a measured one from the Crystallography Open Database"}, "values": {"mean_charges_e": {"Ba": 1.76, "Ti": 2.45, "O": -1.17, "F": -0.76}, "charges_of_unlike_sites_e": {"F1": -0.76, "F2": -0.72, "F3": -0.78}, "mean_basin_volumes_Å3": {"Ba": 23.2, "Ti": 6.6, "O": 13.7, "F": 13.6}}, "ground_state": {"method": "r²SCAN", "program": "our DFT code", "energy_above_hull_meV_per_atom": 0, "magnetic_order": "none"}, "run_times": {"this_property": ["Our DFT code, r²SCAN single point with Bader charges (28 atoms, 100 k-points): 14 s on 16 vCPUs (AMD EPYC)."]}}